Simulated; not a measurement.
{"formula": "Hf4RhIr2", "space_group": "R-3m", "property": "orbital make-up of the electronic states", "method": {"name": "r²SCAN, with Löwdin's projections of the states", "program": "our DFT code", "known_error": "In our tests on 61 crystals, our DFT code and VASP agreed within 0.05 eV on a centre and 1 point on a share nine times in ten, but another choice of orbitals often changes a share by 10 to 60% of itself, and typically moves a centre by 0.1 eV, or by 0.3 for an early metal's d and 0.7 for a metal's p."}, "notes": ["Our DFT code projects the states on free atoms' orbitals, made orthogonal by Löwdin's method, and our own script averages over energy, so counts and shares are approximate.", "A shell's centre is the mean energy of the middle 80% of its filled states, over all its element's atoms, and its marks are the means around their 10% and 90% points. Its count includes its share of the bonds, so a formally empty shell has one too.", "Energies are from the Fermi level, and states are counted down to −12 eV, or −17 for Hf 5d. A shell may have gaps between its marks, so its centre is a mean and needn't be a level. Weight in a distant band can pull a mark far out, and the centre too.", "Densities of states are of both spins, and are converged to about 5%, except beside narrow peaks and in dips. Those at the Fermi level are averaged over about 0.1 eV, so beside a steep edge they take in its tail.", "The rest of the states lies in shells that aren't named, such as most elements' outer s, or in no orbital, as between the atoms. Most metals' empty p shells aren't projected on, so their neighbours' counts and shares take in part of that weight.", "These states are calculated without spin–orbit coupling, which would split Hf 5d and Ir 5d."], "structure": {"cell": {"a": 4.563, "c": 22.259}, "sites": [["Hf", "6c", 0, 0, 0.1276], ["Hf", "6c", 0, 0, 0.378], ["Rh", "3a", 0, 0, 0], ["Ir", "6c", 0, 0, 0.2507]], "relaxed_in": "r²SCAN", "starting_structure": "a calculated one from the Alexandria database"}, "values": {"filled_shells": {"Hf 5d": {"electrons_per_atom": 2.9, "centre_eV": -3.2, "lower_mark_eV": -5.4, "upper_mark_eV": -0.7}, "Rh 4d": {"electrons_per_atom": 8.3, "centre_eV": -3.53, "lower_mark_eV": -5.3, "upper_mark_eV": -2.2}, "Ir 5d": {"electrons_per_atom": 7.9, "centre_eV": -4.0, "lower_mark_eV": -5.1, "upper_mark_eV": -2.6}}, "states_at_the_fermi_level_per_eV_per_atom": 0.61, "mean_states_per_eV_per_atom_in_ranges_from_the_fermi_level": {"−1.5 to 0 eV": 0.4, "−0.3 to 0 eV": 0.53, "0 to 0.3 eV": 0.73, "0 to 1.5 eV": 1.08}, "shares_at_the_fermi_level_percent": {"Hf 5d": 60, "Rh 4d": 17, "Ir 5d": 11, "the rest": 13}, "states_at_the_fermi_level_per_eV_per_atom_of_its_element": {"Hf 5d": 0.64, "Rh 4d": 0.73, "Ir 5d": 0.23}}, "ground_state": {"method": "r²SCAN", "program": "our DFT code", "energy_above_hull_meV_per_atom": 52, "magnetic_order": "none"}, "notes_on_the_results": {"notes": ["Within 1.5 eV of the Fermi level the density of states, per eV and atom and averaged over about 0.1 eV, is highest (1.42) at +0.70 eV. Within 1.5 eV of the Fermi level it is lowest (0.22) at −0.40 eV."]}, "run_times": {"this_property": ["Our DFT code, r²SCAN single point with density of states (7 atoms, 9×9×9 k-mesh, 17×17×17 k-mesh for the density of states): 39 s on 16 vCPUs (AMD EPYC)."]}}